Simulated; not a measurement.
{"formula": "PuGa4", "space_group": "Imma", "property": "electric field gradients and quadrupole couplings", "method": {"name": "r²SCAN", "program": "dft", "known_error": "In our tests on 74 crystals, none a known magnet or with a U, 83 quadrupole couplings lay typically 10% from the measured ones, but small ones can be far off, and in four salts with nearly degenerate d orbitals Fe's Mössbauer splittings were mostly 1.6 to 3 times too large."}, "notes": ["The gradients are for atoms at rest. Vzz is the tensor's principal value of largest size. A coupling is the size of eQVzz/h, for the isotope's tabulated quadrupole moment Q (Stone, IAEA, INDC(NDS)-0833, 2021). A site's number counts its element's sites in the structure's order.", "Spin–orbit coupling is left out, which can move the gradients at and beside Pu. In our tests it moved some heavy elements' by next to nothing, and Bi's in Bi₂Se₃ by over half.", "The remaining notes are on the crystal's structure and ground state.", "A partly filled 5f shell has several states in r²SCAN, and a calculation can end in one that is up to 0.1 eV per atom above the lowest, with another gap and another ranking of the magnetic orders. In our tests, r²SCAN's volumes for metals with moments on plutonium ran from 6% too small to 10% too large.", "The ground state's moments on plutonium are the spins alone, without the orbital moments that spin–orbit coupling brings. The real moments on plutonium, and their order, may be quite different, and in many such metals they vanish.", "DFT can miss strong correlation in the 5f bands of plutonium, so the real states at the Fermi level may be quite different.", "r²SCAN can give a metal moments that are too large, or that the real one lacks, and can choose the wrong order."], "caution": "Some of these results are doubtful; see the notes after them.", "structure": {"cell": {"a": 4.369, "b": 6.338, "c": 13.625}, "sites": [["Pu", "4e", 0, 0.25, 0.3848], ["Ga", "4a", 0, 0, 0], ["Ga", "4e", 0, 0.25, 0.6071], ["Ga", "8h", 0, 0.0382, 0.8017]], "relaxed_in": "r²SCAN", "starting_structure": "a measured one from the Crystallography Open Database"}, "values": {"sites": {"Pu": {"Vzz_1e21_V_per_m2": null}, "Ga1": {"Vzz_1e21_V_per_m2": 7.8, "asymmetry": 0.6, "isotope": "69Ga", "quadrupole_coupling_size_MHz": 32.3, "highest_NQR_line_MHz": 17.1}, "Ga2": {"Vzz_1e21_V_per_m2": -4.7, "asymmetry": 0.81, "Vzz_axis": "along b (towards a neighbouring Pu)", "isotope": "69Ga", "quadrupole_coupling_size_MHz": 19.4, "highest_NQR_line_MHz": 10.7}, "Ga3": {"Vzz_1e21_V_per_m2": 2.76, "asymmetry": 0.51, "Vzz_axis": "at 59° to its shortest bond (to Ga)", "isotope": "69Ga", "quadrupole_coupling_size_MHz": 11.4, "highest_NQR_line_MHz": 5.96}}}, "ground_state": {"method": "r²SCAN", "program": "dft", "energy_above_hull_meV_per_atom": 19, "magnetic_order": "antiferromagnetic"}, "notes_on_the_results": {"notes": ["In 10²¹ V/m², Vzz comes out as +14.7 (asymmetry 0.41) at Pu. That isn't given as a value, since the f shell may be partly filled, and this calculation can't be relied on for which of its orbitals are filled.", "By Löwdin's projections, Ga1's p orbital along the axis of Vzz holds 0.50 electrons, and the two across it 0.66 each on average; Ga2's p orbital along the axis of Vzz holds 0.66 electrons, and the two across it 0.58 each on average; Ga3's p orbital along the axis of Vzz holds 0.63 electrons, and the two across it 0.67 each on average. These counts move charge from anions to cations, so they compare only between sites with like neighbours, and to about 0.03 electron. In our tests an imbalance of under 0.2 electron followed the gradient poorly.", "The gradients are those of the magnetic state, whose order, uneven filling of the orbitals or slight distortion can give a site a gradient or an asymmetry that the structure's symmetry forbids. Where it makes a site's atoms differ, the largest is given. Vzz runs from +7.49 to +7.80 at Ga1 and from +2.51 to +2.76 at Ga3. An NQR line leaves out the hyperfine field of that order, which would split it.", "Where the asymmetry is near 1, Vzz's sign and axis say little.", "The remaining notes are on the crystal's structure and ground state.", "In its magnetic order, a distortion strains the crystal by up to 0.2%, which is averaged out in the structure that is given.", "Spin–orbit coupling takes the ground state's density of states at the Fermi level from 0.47 to 0.60 per eV per atom."]}, "run_times": {"this_property": ["r²SCAN single point with electric field gradients, 2 runs (20 atoms, spin-polarised): 81 s (288 k-points) and 2.2 min (525 k-points) on 16 vCPUs (AMD EPYC).", "r²SCAN single point (20 atoms, 288 k-points, spin-polarised): 2.0 min on 16 vCPUs (AMD EPYC).", "Together these used 90 vCPU-minutes."]}}